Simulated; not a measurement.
{"formula": "K2TiF6", "space_group": "P-3m1", "property": "refractive index and optical absorption", "method": {"name": "r²SCAN by independent particles, moved to HSE06's gap, without excitons, local fields, phonons or spin–orbit coupling", "program": "dft", "known_error": "In our tests on 54 crystals with direct gaps over 1.2 eV, it missed the refractive index measured below the gap by 3% on average, while Abbe numbers were about a quarter too high, and absorption near the edge was often only half the measured."}, "notes": ["The onsets share the error of HSE06's gap. We have no test on such crystals, and in our tests on other compounds of early transition metals HSE06 was usually wider than the measured gap, mostly an edge of absorption, by 0.4 to 1.0 eV.", "The remaining notes are on the crystal's structure and ground state.", "The gap of a halide in r²SCAN is typically 25 to 35% too narrow, by our tests."], "caution": "The crystal's structure or ground state is in some doubt; see the notes after the results.", "structure": {"cell": {"a": 5.7, "c": 4.603}, "sites": [["K", "2d", "1/3", "2/3", 0.2998], ["Ti", "1a", 0, 0, 0], ["F", "6i", 0.1576, 0.8424, 0.7735]], "relaxed_in": "r²SCAN", "starting_structure": "a measured one from the Crystallography Open Database"}, "values": {"refractive_index_at_long_wavelengths": 1.52, "electronic_permittivity": 2.31, "refractive_index_at_589_nm": 1.53, "refractive_index_at_589_nm_by_polarisation": {"across c": 1.54, "along c": 1.52}, "birefringence_at_long_wavelengths": 0.018, "birefringence_at_589_nm": 0.018, "abbe_number": 58, "onset_of_direct_absorption_at_1_per_μm_eV": 7.18, "onset_above_band_gap_eV": 0.03, "onset_of_direct_absorption_at_10_per_μm_eV": 7.26, "direct_absorption_at_589_nm_per_μm": 0, "efficiency_of_an_ideal_solar_cell_0.5_μm_thick_by_direct_absorption_percent": 0.0}, "measured": ["The measured refractive index is 1.456, for light polarised along c, on a powder (Swanson et al., NBS Circular 539, 1957).", "The measured refractive index is 1.476, for light polarised in the basal plane, on a powder (Swanson et al., NBS Circular 539, 1957).", "An index that is measured with visible or near-infrared light lies above its long-wavelength limit, and the more so the nearer the light is to the gap.", "Measured: refractive index 1.475 (at 589 nm).", "Measured: refractive index 1.475 (at 589 nm, in the basal plane, optical microscopy)."], "ground_state": {"method": "r²SCAN", "program": "dft", "energy_above_hull_meV_per_atom": 0, "magnetic_order": "none"}, "notes_on_the_results": {"notes": ["Every transition is moved up by 1.66 eV, which makes the least direct gap 7.15 eV, as in HSE06. That is also its band gap.", "The transition across r²SCAN's least direct gap, at Γ, is forbidden or nearly so: its Kane energy 2|p|²/m is under 0.01 eV. The first transition at that point whose mean Kane energy is 1 eV or more lies 0.80 eV higher.", "The polarisations' onsets lie close together: their spread, from where one reaches 1 per μm to where all do, is 0.02 eV.", "Up to 14 eV, the mean ε₂, smoothed, has peaks of 3.8 at 7.7 eV, 1.2 at 8.8 eV, 3.9 at 10.5 eV and 3.9 at 11.5 eV.", "The remaining notes are on the crystal's structure and ground state.", "Learned potentials relaxed some other structures of this formula and put them higher, and DFT didn't calculate them, so one may still be lower."]}, "run_times": {"this_property": ["HSE06 single point with band energies (9 atoms, 48 k-points, bands at 3 k-points): 11 s on 16 vCPUs (AMD EPYC).", "r²SCAN single point with independent-particle optics, 2 runs (9 atoms, 150 k-points): 6 s (1 k-point for the optics, 23 empty bands) and 2.8 min (34 empty bands) on 4 vCPUs (AMD EPYC).", "Together these used 14 vCPU-minutes."]}}